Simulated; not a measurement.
{"formula": "ScRh", "space_group": "Pm-3m", "property": "relaxed structure and ground state", "method": {"name": "PBE+D3", "program": "dft", "in_general": "The crystal is relaxed with density functional theory in a plane-wave PAW code, using PBE+D3, with spin. That is PBE, a GGA functional, with the D3(BJ) correction for dispersion forces. DFT starts from a learned potential's guess (PET-MAD or PET-OMat) where that lies near the starting structure, and from the starting structure too where the guess goes far. A few collinear magnetic orders are tried wherever a moment survives, and the relaxation keeps the starting symmetry unless such an order lowers it. All this is at 0 K, for perfectly ordered crystals, without zero-point energy, spin–orbit coupling or a Hubbard U."}, "values": {"volume_Å3_per_atom": 16.19, "density_g_per_cm3": 7.58, "formation_energy_eV_per_atom": -1.046, "band_gap_eV": 0.0, "magnetic_order": "none"}, "structure": {"cell": {"a": 3.187}, "sites": [["Sc", "1a", 0, 0, 0], ["Rh", "1b", 0.5, 0.5, 0.5]], "relaxed_in": "PBE+D3", "starting_structure": "a measured one from the Crystallography Open Database", "before_relaxation": {"space_group": "Pm-3m", "cell": {"a": 3.204}, "sites": [["Sc", "1a", 0, 0, 0], ["Rh", "1b", 0.5, 0.5, 0.5]]}}, "measured": ["Measured at an unlisted temperature: a = 3.204 Å (Dwight et al., Acta Crystallographica 18, 835, 1965; COD 2310892). The relaxed volume is 1.6% smaller."], "notes_on_the_results": {"notes": ["Relaxed ScRh: space group Pm-3m, 2 atoms in the primitive cell, 16.19 Å³ per atom, 7.58 g/cm³", "Neighbours: Sc has 8 Rh at 2.76 Å and 6 Sc at 3.19 Å. Rh has 8 Sc at 2.76 Å and 6 Rh at 3.19 Å.", "Formation energy: −1.046 eV per atom, from hcp Sc (space group P6_3/mmc) and fcc Rh (space group Fm-3m).", "Magnetism: no moments. No lower state came from starting with parallel spins.", "Band gap (PBE+D3): none, so it is a metal. Its electrons could fill whole bands, but these overlap the next by at least 1.11 eV. The density of states at the Fermi level, averaged over about 0.1 eV, is 0.30 per eV per atom."]}, "run_times": {"this_calculation": ["PBE+D3 single point, 4 runs (2 atoms): from 4 s (256 k-points, spin-polarised) to 7 s (13×13×13 k-mesh, spin-polarised, light settings) on 4 vCPUs (Intel Xeon), summing to 19 s.", "PBE+D3 relaxation, 2 runs (2 atoms): 6 s (2,916 k-points, 5 steps) and 13 s (6,912 k-points, 4 steps) on 4 vCPUs (Intel Xeon).", "PBE+D3 single point with band energies (2 atoms, 1,372 k-points, bands at 231 k-points): 4 s on 4 vCPUs (Intel Xeon).", "s-dftd3, D3 dispersion energies at several volumes (2 atoms): 1 s on 4 vCPUs (AMD EPYC).", "Together these used 2.9 vCPU-minutes."]}}